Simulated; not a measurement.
{"formula": "Mg6IrPd2", "space_group": "P-3m1", "property": "electric field gradients and quadrupole couplings", "method": {"name": "r²SCAN", "program": "our DFT code", "known_error": "These runs use's own PAW data, which differ from the ground state's."}, "notes": ["The gradients are for atoms at rest. Vzz is the tensor's principal value of largest size. A coupling is the size of eQVzz/h, for the isotope's tabulated quadrupole moment Q (Stone, IAEA, INDC(NDS)-0833, 2021). A site's number counts its element's sites in the structure's order.", "Spin–orbit coupling is left out, which can move the gradients at and beside Ir. In our tests it moved some heavy elements' by next to nothing, and Bi's in Bi₂Se₃ by over half."], "caution": "Some of these results are doubtful; see the notes after them.", "values": {"sites": {"Mg1": {"Vzz_1e21_V_per_m2": 0.1, "asymmetry": 0.0, "isotope": "25Mg", "quadrupole_coupling_size_MHz": 0.489, "highest_NQR_line_MHz": 0.147}, "Mg2": {"Vzz_1e21_V_per_m2": 1.13, "asymmetry": 0.0, "isotope": "25Mg", "quadrupole_coupling_size_MHz": 5.43, "highest_NQR_line_MHz": 1.63}, "Mg3": {"Vzz_1e21_V_per_m2": -0.88, "asymmetry": 0.0, "isotope": "25Mg", "quadrupole_coupling_size_MHz": 4.23, "highest_NQR_line_MHz": 1.27}, "Ir": {"Vzz_1e21_V_per_m2": 1.82, "asymmetry": 0.0, "Vzz_axis": "along c (towards a neighbouring Mg)", "isotope": "191Ir", "quadrupole_coupling_size_MHz": 35.9, "highest_NQR_line_MHz": 18.0}, "Pd": {"Vzz_1e21_V_per_m2": -1.71, "asymmetry": 0.0, "isotope": "105Pd", "quadrupole_coupling_size_MHz": 27.3, "highest_NQR_line_MHz": 8.19}}}, "structure": {"cell": {"a": 4.563, "c": 8.55}, "sites": [["Mg", "2c", 0, 0, 0.2988], ["Mg", "2d", "1/3", "2/3", 0.0852], ["Mg", "2d", "1/3", "2/3", 0.4373], ["Ir", "1a", 0, 0, 0], ["Pd", "2d", "1/3", "2/3", 0.7598]], "relaxed_in": "r²SCAN", "starting_structure": "a calculated one from the Alexandria database"}, "ground_state": {"method": "r²SCAN", "program": "our DFT code", "energy_above_hull_meV_per_atom": 84, "magnetic_order": "none"}, "notes_on_the_results": {"notes": ["At Ir, a coarser mesh of k-points changes the gradient by 9%.", "By Löwdin's projections in our DFT code, Ir's d orbitals hold 8.80 electrons, and dxy + dx²−y² − (dxz + dyz)/2 − dz² is +0.01, with z along the axis of Vzz. These counts move charge from anions to cations, so they compare only between sites with like neighbours, and to about 0.03 electron. A positive imbalance makes Vzz more positive, but uneven p orbitals, which aren't counted, often outweigh it.", "The gradient at Pd is what is left of large parts that cancel. In our repeats of gradients over 0.3 × 10²¹ V/m² that passed our other checks, our DFT code's and VASP's sizes differed by over a quarter at 3 of 36 sites of Pd.", "The gradient at Ir is less sure than the known error says.", "At Mg1, Mg2, Mg3 and Pd, a coarser mesh of k-points may change the gradient by up to a quarter, or by 0.04 × 10²¹ V/m² where it is small."]}, "run_times": {"this_property": ["Our DFT code, r²SCAN single point with electric field gradients (9 atoms, 3,087 k-points): 2.1 min on 4 vCPUs (Intel Xeon).", "Our DFT code, r²SCAN single point with electric field gradients on a coarser k-mesh as a check (9 atoms, 1,536 k-points): 67 s on 4 vCPUs (Intel Xeon).", "Our DFT code, r²SCAN single point (9 atoms, 726 k-points): 19 s on 4 vCPUs (AMD EPYC).", "Together these used 14 vCPU-minutes."]}}